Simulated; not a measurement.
{"series": "A molecule breaks one of a surface atom's bonds (the proton's relay: none; the surface: Si(110), with one H on each top Si atom; the site: 1; the bond: to *SiH (a chain bond); the atom's end groups: (OH)₂; the atom's bonds to the solid: 2; the earlier steps: 1 × H₂O)", "what_changes": "the etchant", "about": "These values are gathered from the members' own records, and the series may have further members that aren't given here. A pair of members is compared in the methods that have both. The methods disagree on it if two put it in opposite orders, each by more than any stated margin, and it's otherwise too close to tell if one is within that margin. Signs are counted likewise. A percentage is null where the mean size is within the margin. Agreement between methods doesn't show that they're right.", "quantities": [{"quantity": "the barrier from the lowest earlier minimum on the surface to the saddle, in eV", "methods_and_checks": [{"for": ["HF", "H₂O"], "about": "Plane-wave PAW DFT on slabs in VASP 6.6.1, with no zero-point terms. A learned potential proposed the structures, r²SCAN+rVV10 converged them, and any other method is a single point on those. Where 17 saddles from the same search were set against experiments, mostly for small molecules on silicon and metals, r²SCAN+rVV10's energy from the gas was off by 0.38 eV on average (70% of their mean size), and too low in 16. Against seven measured activation energies of eliminations from silanes, halodisilanes and germanes in the gas, r²SCAN+rVV10 with zero-point terms was off by 0.18 eV on average (8%), and missed our mark on the changes between like reactions (0.28 eV off, or about 100% of their mean size). On those molecules ωB97M-V (7%) and CCSD(T) (5%) met our marks. The highest step of one atom's removal didn't predict the measured activation energies of eight whole etches of Si and SiO₂, and missed our mark. Three of those, all by halogens or their atoms, had a stage for which no path to a stable product was found, and the other five were off by 0.8 eV on average (about 80%). These checks, and any counts of repeated searches, are from calculations in our DFT code, another code. The quickest 26 of 28 steps that were searched afresh in both codes had the same sort of outcome, though in one a search found only a part of the path. Their r²SCAN+rVV10 barriers and other energies differed by a mean 0.018 eV (under 2%), and by at most 0.05 eV but for two reaction energies (0.13 and 0.28 eV), whose searches probably found different products. The other 2 weren't compared. RPBE has no dispersion term, so can put a state that dispersion binds, as it does a large adsorbed molecule, far too high. The methods' agreement is therefore also counted without it. A value “on a cluster” is a hybrid's on the slab, corrected to the named method on a cluster that is cut from it, and so isn't independent of that hybrid's."}, {"for": ["H₂O₂"], "about": "Plane-wave PAW DFT on slabs in VASP 6.6.1, with no zero-point terms. A learned potential proposed the structures, r²SCAN+rVV10 converged them, and any other method is a single point on those. Where 17 saddles from the same search were set against experiments, mostly for small molecules on silicon and metals, r²SCAN+rVV10's energy from the gas was off by 0.38 eV on average (70% of their mean size), and too low in 16. Against seven measured activation energies of eliminations from silanes, halodisilanes and germanes in the gas, r²SCAN+rVV10 with zero-point terms was off by 0.18 eV on average (8%), and missed our mark on the changes between like reactions (0.28 eV off, or about 100% of their mean size). On those molecules ωB97M-V (7%) and CCSD(T) (5%) met our marks. The highest step of one atom's removal didn't predict the measured activation energies of eight whole etches of Si and SiO₂, and missed our mark. Three of those, all by halogens or their atoms, had a stage for which no path to a stable product was found, and the other five were off by 0.8 eV on average (about 80%). These checks, and any counts of repeated searches, are from calculations in our DFT code, another code. The quickest 26 of 28 steps that were searched afresh in both codes had the same sort of outcome, though in one a search found only a part of the path. Their r²SCAN+rVV10 barriers and other energies differed by a mean 0.018 eV (under 2%), and by at most 0.05 eV but for two reaction energies (0.13 and 0.28 eV), whose searches probably found different products. The other 2 weren't compared. RPBE has no dispersion term, so can put a state that dispersion binds, as it does a large adsorbed molecule, far too high. The methods' agreement is therefore also counted without it."}], "members": [{"member": "HF", "note": "Earlier steps pressed their atoms into a tight place, and the value includes the relief of any strain there.", "r²SCAN+rVV10": 1.6, "CCSD(T) on a cluster": 1.93, "HSE06-D3(BJ)": 1.79, "rev-vdW-DF2": 1.57, "RPBE": 1.72, "ωB97M-V on a cluster": 1.8}, {"member": "H₂O", "note": "Earlier steps pressed their atoms into a tight place, and the value includes the relief of any strain there.", "r²SCAN+rVV10": 1.63, "CCSD(T) on a cluster": 1.91, "HSE06-D3(BJ)": 1.77, "rev-vdW-DF2": 1.63, "RPBE": 1.89, "ωB97M-V on a cluster": 1.8}, {"member": "H₂O₂", "note": "No path was found. A search for the etchant's first reaction there has a record of its own. Earlier steps pressed their atoms into a tight place, and the value includes the relief of any strain there."}], "agreement": {"margin": 0.03, "all methods but CCSD(T) on a cluster and RPBE and ωB97M-V on a cluster": {"on_each_member's_sign": {"agree": 2, "disagree": 0}, "on_each_pair's_order": {"agree": 0, "disagree": 0, "too_close_to_tell": 1}}, "all methods": {"on_each_member's_sign": {"agree": 2, "disagree": 0}, "on_each_pair's_order": {"agree": 0, "disagree": 0, "too_close_to_tell": 1}}, "HSE06-D3(BJ) against r²SCAN+rVV10": {"on_each_member's_sign": {"agree": 2, "disagree": 0}, "on_each_pair's_order": {"agree": 0, "disagree": 0, "too_close_to_tell": 1}, "mean_difference": 0.165, "mean_absolute_difference_as_percent_of_the_mean_size": 10.2, "mean_absolute_difference_in_changes_between_members_as_percent_of_their_mean_size": null}, "rev-vdW-DF2 against r²SCAN+rVV10": {"on_each_member's_sign": {"agree": 2, "disagree": 0}, "on_each_pair's_order": {"agree": 0, "disagree": 0, "too_close_to_tell": 1}, "mean_difference": -0.015, "mean_absolute_difference_as_percent_of_the_mean_size": 0.9, "mean_absolute_difference_in_changes_between_members_as_percent_of_their_mean_size": null}, "CCSD(T) on a cluster against r²SCAN+rVV10": {"on_each_member's_sign": {"agree": 2, "disagree": 0}, "on_each_pair's_order": {"agree": 0, "disagree": 0, "too_close_to_tell": 1}, "mean_difference": 0.305, "mean_absolute_difference_as_percent_of_the_mean_size": 18.9, "mean_absolute_difference_in_changes_between_members_as_percent_of_their_mean_size": null}, "RPBE against r²SCAN+rVV10": {"on_each_member's_sign": {"agree": 2, "disagree": 0}, "on_each_pair's_order": {"agree": 0, "disagree": 0, "too_close_to_tell": 1}, "mean_difference": 0.19, "mean_absolute_difference_as_percent_of_the_mean_size": 11.8, "mean_absolute_difference_in_changes_between_members_as_percent_of_their_mean_size": null}, "ωB97M-V on a cluster against r²SCAN+rVV10": {"on_each_member's_sign": {"agree": 2, "disagree": 0}, "on_each_pair's_order": {"agree": 0, "disagree": 0, "too_close_to_tell": 1}, "mean_difference": 0.185, "mean_absolute_difference_as_percent_of_the_mean_size": 11.5, "mean_absolute_difference_in_changes_between_members_as_percent_of_their_mean_size": null}}}, {"quantity": "the largest rise on the whole way from the reactants to the products, any desorption included, in eV", "methods_and_checks": [{"for": ["HF", "H₂O"], "about": "Plane-wave PAW DFT on slabs in VASP 6.6.1, with no zero-point terms. A learned potential proposed the structures, r²SCAN+rVV10 converged them, and any other method is a single point on those. Where 17 saddles from the same search were set against experiments, mostly for small molecules on silicon and metals, r²SCAN+rVV10's energy from the gas was off by 0.38 eV on average (70% of their mean size), and too low in 16. Against seven measured activation energies of eliminations from silanes, halodisilanes and germanes in the gas, r²SCAN+rVV10 with zero-point terms was off by 0.18 eV on average (8%), and missed our mark on the changes between like reactions (0.28 eV off, or about 100% of their mean size). On those molecules ωB97M-V (7%) and CCSD(T) (5%) met our marks. The highest step of one atom's removal didn't predict the measured activation energies of eight whole etches of Si and SiO₂, and missed our mark. Three of those, all by halogens or their atoms, had a stage for which no path to a stable product was found, and the other five were off by 0.8 eV on average (about 80%). These checks, and any counts of repeated searches, are from calculations in our DFT code, another code. The quickest 26 of 28 steps that were searched afresh in both codes had the same sort of outcome, though in one a search found only a part of the path. Their r²SCAN+rVV10 barriers and other energies differed by a mean 0.018 eV (under 2%), and by at most 0.05 eV but for two reaction energies (0.13 and 0.28 eV), whose searches probably found different products. The other 2 weren't compared. RPBE has no dispersion term, so can put a state that dispersion binds, as it does a large adsorbed molecule, far too high. The methods' agreement is therefore also counted without it. A value “on a cluster” is a hybrid's on the slab, corrected to the named method on a cluster that is cut from it, and so isn't independent of that hybrid's."}, {"for": ["H₂O₂"], "about": "Plane-wave PAW DFT on slabs in VASP 6.6.1, with no zero-point terms. A learned potential proposed the structures, r²SCAN+rVV10 converged them, and any other method is a single point on those. Where 17 saddles from the same search were set against experiments, mostly for small molecules on silicon and metals, r²SCAN+rVV10's energy from the gas was off by 0.38 eV on average (70% of their mean size), and too low in 16. Against seven measured activation energies of eliminations from silanes, halodisilanes and germanes in the gas, r²SCAN+rVV10 with zero-point terms was off by 0.18 eV on average (8%), and missed our mark on the changes between like reactions (0.28 eV off, or about 100% of their mean size). On those molecules ωB97M-V (7%) and CCSD(T) (5%) met our marks. The highest step of one atom's removal didn't predict the measured activation energies of eight whole etches of Si and SiO₂, and missed our mark. Three of those, all by halogens or their atoms, had a stage for which no path to a stable product was found, and the other five were off by 0.8 eV on average (about 80%). These checks, and any counts of repeated searches, are from calculations in our DFT code, another code. The quickest 26 of 28 steps that were searched afresh in both codes had the same sort of outcome, though in one a search found only a part of the path. Their r²SCAN+rVV10 barriers and other energies differed by a mean 0.018 eV (under 2%), and by at most 0.05 eV but for two reaction energies (0.13 and 0.28 eV), whose searches probably found different products. The other 2 weren't compared. RPBE has no dispersion term, so can put a state that dispersion binds, as it does a large adsorbed molecule, far too high. The methods' agreement is therefore also counted without it."}], "members": [{"member": "HF", "note": "Earlier steps pressed their atoms into a tight place, and the value includes the relief of any strain there.", "r²SCAN+rVV10": 1.6, "CCSD(T) on a cluster": 1.93, "HSE06-D3(BJ)": 1.79, "rev-vdW-DF2": 1.57, "RPBE": 1.72, "ωB97M-V on a cluster": 1.8}, {"member": "H₂O", "note": "Earlier steps pressed their atoms into a tight place, and the value includes the relief of any strain there.", "r²SCAN+rVV10": 1.63, "CCSD(T) on a cluster": 1.91, "HSE06-D3(BJ)": 1.77, "rev-vdW-DF2": 1.63, "RPBE": 1.89, "ωB97M-V on a cluster": 1.8}, {"member": "H₂O₂", "note": "No path was found. A search for the etchant's first reaction there has a record of its own. Earlier steps pressed their atoms into a tight place, and the value includes the relief of any strain there."}], "agreement": {"margin": 0.03, "all methods but CCSD(T) on a cluster and RPBE and ωB97M-V on a cluster": {"on_each_member's_sign": {"agree": 2, "disagree": 0}, "on_each_pair's_order": {"agree": 0, "disagree": 0, "too_close_to_tell": 1}}, "all methods": {"on_each_member's_sign": {"agree": 2, "disagree": 0}, "on_each_pair's_order": {"agree": 0, "disagree": 0, "too_close_to_tell": 1}}, "HSE06-D3(BJ) against r²SCAN+rVV10": {"on_each_member's_sign": {"agree": 2, "disagree": 0}, "on_each_pair's_order": {"agree": 0, "disagree": 0, "too_close_to_tell": 1}, "mean_difference": 0.165, "mean_absolute_difference_as_percent_of_the_mean_size": 10.2, "mean_absolute_difference_in_changes_between_members_as_percent_of_their_mean_size": null}, "rev-vdW-DF2 against r²SCAN+rVV10": {"on_each_member's_sign": {"agree": 2, "disagree": 0}, "on_each_pair's_order": {"agree": 0, "disagree": 0, "too_close_to_tell": 1}, "mean_difference": -0.015, "mean_absolute_difference_as_percent_of_the_mean_size": 0.9, "mean_absolute_difference_in_changes_between_members_as_percent_of_their_mean_size": null}, "CCSD(T) on a cluster against r²SCAN+rVV10": {"on_each_member's_sign": {"agree": 2, "disagree": 0}, "on_each_pair's_order": {"agree": 0, "disagree": 0, "too_close_to_tell": 1}, "mean_difference": 0.305, "mean_absolute_difference_as_percent_of_the_mean_size": 18.9, "mean_absolute_difference_in_changes_between_members_as_percent_of_their_mean_size": null}, "RPBE against r²SCAN+rVV10": {"on_each_member's_sign": {"agree": 2, "disagree": 0}, "on_each_pair's_order": {"agree": 0, "disagree": 0, "too_close_to_tell": 1}, "mean_difference": 0.19, "mean_absolute_difference_as_percent_of_the_mean_size": 11.8, "mean_absolute_difference_in_changes_between_members_as_percent_of_their_mean_size": null}, "ωB97M-V on a cluster against r²SCAN+rVV10": {"on_each_member's_sign": {"agree": 2, "disagree": 0}, "on_each_pair's_order": {"agree": 0, "disagree": 0, "too_close_to_tell": 1}, "mean_difference": 0.185, "mean_absolute_difference_as_percent_of_the_mean_size": 11.5, "mean_absolute_difference_in_changes_between_members_as_percent_of_their_mean_size": null}}}, {"quantity": "the saddle's energy from the gas, in eV", "methods_and_checks": [{"for": ["HF", "H₂O"], "about": "Plane-wave PAW DFT on slabs in VASP 6.6.1, with no zero-point terms. A learned potential proposed the structures, r²SCAN+rVV10 converged them, and any other method is a single point on those. Where 17 saddles from the same search were set against experiments, mostly for small molecules on silicon and metals, r²SCAN+rVV10's energy from the gas was off by 0.38 eV on average (70% of their mean size), and too low in 16. Against seven measured activation energies of eliminations from silanes, halodisilanes and germanes in the gas, r²SCAN+rVV10 with zero-point terms was off by 0.18 eV on average (8%), and missed our mark on the changes between like reactions (0.28 eV off, or about 100% of their mean size). On those molecules ωB97M-V (7%) and CCSD(T) (5%) met our marks. The highest step of one atom's removal didn't predict the measured activation energies of eight whole etches of Si and SiO₂, and missed our mark. Three of those, all by halogens or their atoms, had a stage for which no path to a stable product was found, and the other five were off by 0.8 eV on average (about 80%). These checks, and any counts of repeated searches, are from calculations in our DFT code, another code. The quickest 26 of 28 steps that were searched afresh in both codes had the same sort of outcome, though in one a search found only a part of the path. Their r²SCAN+rVV10 barriers and other energies differed by a mean 0.018 eV (under 2%), and by at most 0.05 eV but for two reaction energies (0.13 and 0.28 eV), whose searches probably found different products. The other 2 weren't compared. RPBE has no dispersion term, so can put a state that dispersion binds, as it does a large adsorbed molecule, far too high. The methods' agreement is therefore also counted without it. A value “on a cluster” is a hybrid's on the slab, corrected to the named method on a cluster that is cut from it, and so isn't independent of that hybrid's."}, {"for": ["H₂O₂"], "about": "Plane-wave PAW DFT on slabs in VASP 6.6.1, with no zero-point terms. A learned potential proposed the structures, r²SCAN+rVV10 converged them, and any other method is a single point on those. Where 17 saddles from the same search were set against experiments, mostly for small molecules on silicon and metals, r²SCAN+rVV10's energy from the gas was off by 0.38 eV on average (70% of their mean size), and too low in 16. Against seven measured activation energies of eliminations from silanes, halodisilanes and germanes in the gas, r²SCAN+rVV10 with zero-point terms was off by 0.18 eV on average (8%), and missed our mark on the changes between like reactions (0.28 eV off, or about 100% of their mean size). On those molecules ωB97M-V (7%) and CCSD(T) (5%) met our marks. The highest step of one atom's removal didn't predict the measured activation energies of eight whole etches of Si and SiO₂, and missed our mark. Three of those, all by halogens or their atoms, had a stage for which no path to a stable product was found, and the other five were off by 0.8 eV on average (about 80%). These checks, and any counts of repeated searches, are from calculations in our DFT code, another code. The quickest 26 of 28 steps that were searched afresh in both codes had the same sort of outcome, though in one a search found only a part of the path. Their r²SCAN+rVV10 barriers and other energies differed by a mean 0.018 eV (under 2%), and by at most 0.05 eV but for two reaction energies (0.13 and 0.28 eV), whose searches probably found different products. The other 2 weren't compared. RPBE has no dispersion term, so can put a state that dispersion binds, as it does a large adsorbed molecule, far too high. The methods' agreement is therefore also counted without it."}], "members": [{"member": "HF", "note": "Earlier steps pressed their atoms into a tight place, and the value includes the relief of any strain there.", "r²SCAN+rVV10": 1.03, "CCSD(T) on a cluster": 1.47, "HSE06-D3(BJ)": 1.26, "rev-vdW-DF2": 1.04, "RPBE": 1.43, "ωB97M-V on a cluster": 1.3}, {"member": "H₂O", "note": "Earlier steps pressed their atoms into a tight place, and the value includes the relief of any strain there.", "r²SCAN+rVV10": 1.14, "CCSD(T) on a cluster": 1.49, "HSE06-D3(BJ)": 1.31, "rev-vdW-DF2": 1.17, "RPBE": 1.69, "ωB97M-V on a cluster": 1.37}, {"member": "H₂O₂", "note": "No path was found. A search for the etchant's first reaction there has a record of its own. Earlier steps pressed their atoms into a tight place, and the value includes the relief of any strain there."}], "agreement": {"margin": 0.03, "all methods but CCSD(T) on a cluster and RPBE and ωB97M-V on a cluster": {"on_each_member's_sign": {"agree": 2, "disagree": 0}, "on_each_pair's_order": {"agree": 1, "disagree": 0}}, "all methods": {"on_each_member's_sign": {"agree": 2, "disagree": 0}, "on_each_pair's_order": {"agree": 0, "disagree": 0, "too_close_to_tell": 1}}, "HSE06-D3(BJ) against r²SCAN+rVV10": {"on_each_member's_sign": {"agree": 2, "disagree": 0}, "on_each_pair's_order": {"agree": 1, "disagree": 0}, "mean_difference": 0.2, "mean_absolute_difference_as_percent_of_the_mean_size": 18.4, "mean_absolute_difference_in_changes_between_members_as_percent_of_their_mean_size": 54.5}, "rev-vdW-DF2 against r²SCAN+rVV10": {"on_each_member's_sign": {"agree": 2, "disagree": 0}, "on_each_pair's_order": {"agree": 1, "disagree": 0}, "mean_difference": 0.02, "mean_absolute_difference_as_percent_of_the_mean_size": 1.8, "mean_absolute_difference_in_changes_between_members_as_percent_of_their_mean_size": 18.2}, "CCSD(T) on a cluster against r²SCAN+rVV10": {"on_each_member's_sign": {"agree": 2, "disagree": 0}, "on_each_pair's_order": {"agree": 0, "disagree": 0, "too_close_to_tell": 1}, "mean_difference": 0.395, "mean_absolute_difference_as_percent_of_the_mean_size": 36.4, "mean_absolute_difference_in_changes_between_members_as_percent_of_their_mean_size": 81.8}, "RPBE against r²SCAN+rVV10": {"on_each_member's_sign": {"agree": 2, "disagree": 0}, "on_each_pair's_order": {"agree": 1, "disagree": 0}, "mean_difference": 0.475, "mean_absolute_difference_as_percent_of_the_mean_size": 43.8, "mean_absolute_difference_in_changes_between_members_as_percent_of_their_mean_size": 136.4}, "ωB97M-V on a cluster against r²SCAN+rVV10": {"on_each_member's_sign": {"agree": 2, "disagree": 0}, "on_each_pair's_order": {"agree": 1, "disagree": 0}, "mean_difference": 0.25, "mean_absolute_difference_as_percent_of_the_mean_size": 23.0, "mean_absolute_difference_in_changes_between_members_as_percent_of_their_mean_size": 36.4}}}, {"quantity": "the adsorption energy, in eV", "methods_and_checks": ["Plane-wave PAW DFT on slabs in VASP 6.6.1, with no zero-point terms. A learned potential proposed the structures, r²SCAN+rVV10 converged them, and any other method is a single point on those. Where 17 saddles from the same search were set against experiments, mostly for small molecules on silicon and metals, r²SCAN+rVV10's energy from the gas was off by 0.38 eV on average (70% of their mean size), and too low in 16. Against seven measured activation energies of eliminations from silanes, halodisilanes and germanes in the gas, r²SCAN+rVV10 with zero-point terms was off by 0.18 eV on average (8%), and missed our mark on the changes between like reactions (0.28 eV off, or about 100% of their mean size). On those molecules ωB97M-V (7%) and CCSD(T) (5%) met our marks. The highest step of one atom's removal didn't predict the measured activation energies of eight whole etches of Si and SiO₂, and missed our mark. Three of those, all by halogens or their atoms, had a stage for which no path to a stable product was found, and the other five were off by 0.8 eV on average (about 80%). These checks, and any counts of repeated searches, are from calculations in our DFT code, another code. The quickest 26 of 28 steps that were searched afresh in both codes had the same sort of outcome, though in one a search found only a part of the path. Their r²SCAN+rVV10 barriers and other energies differed by a mean 0.018 eV (under 2%), and by at most 0.05 eV but for two reaction energies (0.13 and 0.28 eV), whose searches probably found different products. The other 2 weren't compared. RPBE has no dispersion term, so can put a state that dispersion binds, as it does a large adsorbed molecule, far too high. The methods' agreement is therefore also counted without it. A value “on a cluster” is a hybrid's on the slab, corrected to the named method on a cluster that is cut from it, and so isn't independent of that hybrid's."], "members": [{"member": "HF", "note": "Earlier steps pressed their atoms into a tight place, and the value includes the relief of any strain there.", "r²SCAN+rVV10": -0.57, "CCSD(T) on a cluster": -0.46, "HSE06-D3(BJ)": -0.53, "rev-vdW-DF2": -0.54, "RPBE": -0.28, "ωB97M-V on a cluster": -0.49}, {"member": "H₂O", "note": "Earlier steps pressed their atoms into a tight place, and the value includes the relief of any strain there.", "r²SCAN+rVV10": -0.49, "CCSD(T) on a cluster": -0.42, "HSE06-D3(BJ)": -0.46, "rev-vdW-DF2": -0.47, "RPBE": -0.2, "ωB97M-V on a cluster": -0.44}], "agreement": {"margin": 0.03, "all methods but CCSD(T) on a cluster and RPBE and ωB97M-V on a cluster": {"on_each_member's_sign": {"agree": 2, "disagree": 0}, "on_each_pair's_order": {"agree": 1, "disagree": 0}}, "all methods": {"on_each_member's_sign": {"agree": 2, "disagree": 0}, "on_each_pair's_order": {"agree": 1, "disagree": 0}}, "HSE06-D3(BJ) against r²SCAN+rVV10": {"on_each_member's_sign": {"agree": 2, "disagree": 0}, "on_each_pair's_order": {"agree": 1, "disagree": 0}, "mean_difference": 0.035, "mean_absolute_difference_as_percent_of_the_mean_size": 6.6, "mean_absolute_difference_in_changes_between_members_as_percent_of_their_mean_size": 12.5}, "rev-vdW-DF2 against r²SCAN+rVV10": {"on_each_member's_sign": {"agree": 2, "disagree": 0}, "on_each_pair's_order": {"agree": 1, "disagree": 0}, "mean_difference": 0.025, "mean_absolute_difference_as_percent_of_the_mean_size": 4.7, "mean_absolute_difference_in_changes_between_members_as_percent_of_their_mean_size": 12.5}, "CCSD(T) on a cluster against r²SCAN+rVV10": {"on_each_member's_sign": {"agree": 2, "disagree": 0}, "on_each_pair's_order": {"agree": 1, "disagree": 0}, "mean_difference": 0.09, "mean_absolute_difference_as_percent_of_the_mean_size": 17.0, "mean_absolute_difference_in_changes_between_members_as_percent_of_their_mean_size": 50.0}, "RPBE against r²SCAN+rVV10": {"on_each_member's_sign": {"agree": 2, "disagree": 0}, "on_each_pair's_order": {"agree": 1, "disagree": 0}, "mean_difference": 0.29, "mean_absolute_difference_as_percent_of_the_mean_size": 54.7, "mean_absolute_difference_in_changes_between_members_as_percent_of_their_mean_size": 0.0}, "ωB97M-V on a cluster against r²SCAN+rVV10": {"on_each_member's_sign": {"agree": 2, "disagree": 0}, "on_each_pair's_order": {"agree": 1, "disagree": 0}, "mean_difference": 0.065, "mean_absolute_difference_as_percent_of_the_mean_size": 12.3, "mean_absolute_difference_in_changes_between_members_as_percent_of_their_mean_size": 37.5}}}, {"quantity": "the reaction energy, in eV", "methods_and_checks": [{"for": ["HF", "H₂O"], "about": "Plane-wave PAW DFT on slabs in VASP 6.6.1, with no zero-point terms. A learned potential proposed the structures, r²SCAN+rVV10 converged them, and any other method is a single point on those. Where 17 saddles from the same search were set against experiments, mostly for small molecules on silicon and metals, r²SCAN+rVV10's energy from the gas was off by 0.38 eV on average (70% of their mean size), and too low in 16. Against seven measured activation energies of eliminations from silanes, halodisilanes and germanes in the gas, r²SCAN+rVV10 with zero-point terms was off by 0.18 eV on average (8%), and missed our mark on the changes between like reactions (0.28 eV off, or about 100% of their mean size). On those molecules ωB97M-V (7%) and CCSD(T) (5%) met our marks. The highest step of one atom's removal didn't predict the measured activation energies of eight whole etches of Si and SiO₂, and missed our mark. Three of those, all by halogens or their atoms, had a stage for which no path to a stable product was found, and the other five were off by 0.8 eV on average (about 80%). These checks, and any counts of repeated searches, are from calculations in our DFT code, another code. The quickest 26 of 28 steps that were searched afresh in both codes had the same sort of outcome, though in one a search found only a part of the path. Their r²SCAN+rVV10 barriers and other energies differed by a mean 0.018 eV (under 2%), and by at most 0.05 eV but for two reaction energies (0.13 and 0.28 eV), whose searches probably found different products. The other 2 weren't compared. RPBE has no dispersion term, so can put a state that dispersion binds, as it does a large adsorbed molecule, far too high. The methods' agreement is therefore also counted without it. A value “on a cluster” is a hybrid's on the slab, corrected to the named method on a cluster that is cut from it, and so isn't independent of that hybrid's."}, {"for": ["H₂O₂"], "about": "Plane-wave PAW DFT on slabs in VASP 6.6.1, with no zero-point terms. A learned potential proposed the structures, r²SCAN+rVV10 converged them, and any other method is a single point on those. Where 17 saddles from the same search were set against experiments, mostly for small molecules on silicon and metals, r²SCAN+rVV10's energy from the gas was off by 0.38 eV on average (70% of their mean size), and too low in 16. Against seven measured activation energies of eliminations from silanes, halodisilanes and germanes in the gas, r²SCAN+rVV10 with zero-point terms was off by 0.18 eV on average (8%), and missed our mark on the changes between like reactions (0.28 eV off, or about 100% of their mean size). On those molecules ωB97M-V (7%) and CCSD(T) (5%) met our marks. The highest step of one atom's removal didn't predict the measured activation energies of eight whole etches of Si and SiO₂, and missed our mark. Three of those, all by halogens or their atoms, had a stage for which no path to a stable product was found, and the other five were off by 0.8 eV on average (about 80%). These checks, and any counts of repeated searches, are from calculations in our DFT code, another code. The quickest 26 of 28 steps that were searched afresh in both codes had the same sort of outcome, though in one a search found only a part of the path. Their r²SCAN+rVV10 barriers and other energies differed by a mean 0.018 eV (under 2%), and by at most 0.05 eV but for two reaction energies (0.13 and 0.28 eV), whose searches probably found different products. The other 2 weren't compared. RPBE has no dispersion term, so can put a state that dispersion binds, as it does a large adsorbed molecule, far too high. The methods' agreement is therefore also counted without it."}], "members": [{"member": "HF", "note": "Earlier steps pressed their atoms into a tight place, and the value includes the relief of any strain there. It's to the lowest product found. The path's own is -0.65 eV in r²SCAN+rVV10.", "r²SCAN+rVV10": -0.91, "HSE06-D3(BJ)": -0.71, "rev-vdW-DF2": -0.73, "RPBE": -0.17}, {"member": "H₂O", "note": "Earlier steps pressed their atoms into a tight place, and the value includes the relief of any strain there.", "r²SCAN+rVV10": -0.34, "CCSD(T) on a cluster": -0.41, "HSE06-D3(BJ)": -0.19, "rev-vdW-DF2": -0.21, "RPBE": 0.44, "ωB97M-V on a cluster": -0.48}, {"member": "H₂O₂", "note": "Its own record lists a doubt. A search for the etchant's first reaction there has a record of its own. Earlier steps pressed their atoms into a tight place, and the value includes the relief of any strain there. It's to the lowest product found. The first search's product gives -4.67 eV in r²SCAN+rVV10.", "r²SCAN+rVV10": -4.85, "HSE06-D3(BJ)": -4.66, "rev-vdW-DF2": -4.48, "RPBE": -3.58}], "agreement": {"margin": 0.03, "all methods but RPBE and CCSD(T) on a cluster and ωB97M-V on a cluster": {"on_each_member's_sign": {"agree": 3, "disagree": 0}, "on_each_pair's_order": {"agree": 3, "disagree": 0}}, "all methods": {"on_each_member's_sign": {"agree": 2, "disagree": 1}, "on_each_pair's_order": {"agree": 3, "disagree": 0}}, "HSE06-D3(BJ) against r²SCAN+rVV10": {"on_each_member's_sign": {"agree": 3, "disagree": 0}, "on_each_pair's_order": {"agree": 3, "disagree": 0}, "mean_difference": 0.18, "mean_absolute_difference_as_percent_of_the_mean_size": 8.9, "mean_absolute_difference_in_changes_between_members_as_percent_of_their_mean_size": 1.1}, "rev-vdW-DF2 against r²SCAN+rVV10": {"on_each_member's_sign": {"agree": 3, "disagree": 0}, "on_each_pair's_order": {"agree": 3, "disagree": 0}, "mean_difference": 0.227, "mean_absolute_difference_as_percent_of_the_mean_size": 11.1, "mean_absolute_difference_in_changes_between_members_as_percent_of_their_mean_size": 5.3}, "RPBE against r²SCAN+rVV10": {"on_each_member's_sign": {"agree": 2, "disagree": 1}, "on_each_pair's_order": {"agree": 3, "disagree": 0}, "mean_difference": 0.93, "mean_absolute_difference_as_percent_of_the_mean_size": 45.7, "mean_absolute_difference_in_changes_between_members_as_percent_of_their_mean_size": 11.8}}}]}